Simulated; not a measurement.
{"formula": "C16H15NO5", "space_group": "P2_1", "property": "relaxed structure and formation energy", "method": {"name": "r²SCAN+rVV10", "program": "dft", "known_error": "On molecular and organic crystals with hydrogen in our tests, none with a Hubbard U, it put 14 formation energies 0.1 eV per atom below their measured enthalpies, and made volumes 5% too small, on average. Its competing phases and elements may have used any of our builds. Put on one zero, their energies agreed within 0.13 meV per atom in nine of ten, but about one magnetic run in fifty ended in another state."}, "notes": ["The hull is built from a list of measured and predicted phases of these elements, in the same method. Most of those were relaxed by a learned potential and then loosely by DFT, which in a few left the potential's cell as it was.", "The formation energy leaves out zero-point energy, which matters with so much hydrogen.", "The cohesive energy is relative to free atoms, and not to free molecules.", "An organic compound can lie far above the hull and still keep, since its bonds change only over high barriers.", "The groups are judged by their atoms' distances, and leave out bonds to metals.", "A label such as C1 counts that element's sites, in the structure's order.", "The formation energy is relative to graphite, H₂ molecules, O₂ molecules and N₂ molecules.", "Our list of phases has no other structure of this formula, so none was compared.", "In a crystal of molecules, the gap in r²SCAN+rVV10 was typically 35 to 45% narrower than by G₀W₀ in our tests."], "structure": {"cell": {"a": 5.267, "b": 7.825, "c": 16.503, "beta": 94.09}, "sites": [["C", "2a", 0.0636, 0, 0.1108], ["C", "2a", 0.0981, 0.7029, 0.4848], ["C", "2a", 0.0981, 0.4658, 0.0537], ["C", "2a", 0.187, 0.4527, 0.1348], ["C", "2a", 0.2491, 0.1102, 0.324], ["C", "2a", 0.228, 0.5677, 0.0009], ["C", "2a", 0.2905, 0.8232, 0.523], ["C", "2a", 0.2938, 0.082, 0.7101], ["C", "2a", 0.371, 0.956, 0.3017], ["C", "2a", 0.4015, 0.2404, 0.3024], ["C", "2a", 0.3911, 0.4273, 0.3124], ["C", "2a", 0.3873, 0.0082, 0.632], ["C", "2a", 0.4048, 0.5406, 0.1637], ["C", "2a", 0.4124, 0.5037, 0.7321], ["C", "2a", 0.444, 0.6584, 0.0304], ["C", "2a", 0.4673, 0.1449, 0.889], ["H", "2a", 0.0423, 0.8611, 0.1057], ["H", "2a", 0.0714, 0.8963, 0.9672], ["H", "2a", 0.0898, 0.0361, 0.1744], ["H", "2a", 0.0873, 0.2181, 0.491], ["H", "2a", 0.0698, 0.1239, 0.351], ["H", "2a", 0.0817, 0.7227, 0.4191], ["H", "2a", 0.084, 0.3736, 0.1753], ["H", "2a", 0.1695, 0.573, 0.4958], ["H", "2a", 0.2305, 0.0394, 0.0797], ["H", "2a", 0.2014, 0.4679, 0.3266], ["H", "2a", 0.2991, 0.8278, 0.3071], ["H", "2a", 0.2983, 0.2131, 0.8664], ["H", "2a", 0.2613, 0.4342, 0.7578], ["H", "2a", 0.45, 0.1048, 0.59], ["H", "2a", 0.4599, 0.2398, 1.0109], ["O", "2a", 0.1074, 0.1622, 0.7275], ["O", "2a", 0.16, 0.5867, 0.9206], ["O", "2a", 0.2111, 0.8942, 0.5919], ["O", "2a", 0.39, 0.6769, 0.7319], ["O", "2a", 0.4961, 0.855, 0.4984], ["N", "2a", 0.4941, 0.5256, 0.2453]], "relaxed_in": "r²SCAN+rVV10", "before_relaxation": {"source": "a measured one from the Crystallography Open Database", "space_group": "P2_1", "cell": {"a": 5.459, "b": 8.011, "c": 17.205, "beta": 96}, "sites": [["C", "2a", 0.0337, 0, 0.1036], ["C", "2a", 0.099, 0.72, 0.4889], ["C", "2a", 0.1114, 0.4722, 0.0586], ["C", "2a", 0.1948, 0.4619, 0.1379], ["C", "2a", 0.2296, 0.1327, 0.3178], ["C", "2a", 0.2432, 0.5649, 0.0095], ["C", "2a", 0.2916, 0.8336, 0.5264], ["C", "2a", 0.3052, 0.0863, 0.7064], ["C", "2a", 0.3347, 0.9778, 0.2981], ["C", "2a", 0.3893, 0.2511, 0.3019], ["C", "2a", 0.3892, 0.4356, 0.3116], ["C", "2a", 0.3955, 0.0141, 0.6327], ["C", "2a", 0.4075, 0.5428, 0.1674], ["C", "2a", 0.4527, 0.5128, 0.7277], ["C", "2a", 0.4537, 0.6471, 0.0391], ["C", "2a", 0.4617, 0.1364, 0.8815], ["H", "2a", 0.0211, 0.8826, 0.0928], ["H", "2a", 0.0318, 0.9172, 0.9611], ["H", "2a", 0.0503, 0.0176, 0.159], ["H", "2a", 0.0573, 0.2482, 0.4938], ["H", "2a", 0.0795, 0.1485, 0.3379], ["H", "2a", 0.09, 0.7318, 0.4332], ["H", "2a", 0.1063, 0.3999, 0.1711], ["H", "2a", 0.1399, 0.6068, 0.5031], ["H", "2a", 0.1753, 0.0444, 0.082], ["H", "2a", 0.2277, 0.478, 0.3223], ["H", "2a", 0.2663, 0.8724, 0.3026], ["H", "2a", 0.3187, 0.1918, 0.8619], ["H", "2a", 0.3452, 0.434, 0.7448], ["H", "2a", 0.4525, 0.1001, 0.5982], ["H", "2a", 0.4594, 0.2104, 0.9941], ["O", "2a", 0.1263, 0.1651, 0.7207], ["O", "2a", 0.1788, 0.5809, 0.9302], ["O", "2a", 0.2235, 0.9025, 0.5928], ["O", "2a", 0.4119, 0.6819, 0.7259], ["O", "2a", 0.4856, 0.8629, 0.503], ["N", "2a", 0.4914, 0.5296, 0.2479]]}}, "values": {"formation_energy_eV_per_atom": -0.232, "energy_above_hull_meV_per_atom": 259, "cohesive_energy_eV_per_atom": 5.03, "band_gap_eV": 3.4, "gap_is_direct": false, "least_direct_gap_eV": 3.42, "density_g_per_cm3": 1.47, "volume_Å3_per_atom": 9.17, "magnetic_order": "none", "covalent_groups_of_non_metals_per_formula_unit": {"C16H15NO5": 1}, "dimensions_of_bonding": 0, "is_polar": true, "nearest_neighbours_Å": {"C–H": 1.08, "C–O": 1.21, "C–C": 1.36, "C–N": 1.37}, "neighbours": {"C1": "3 H (2 at 1.09 and 1 at 1.10 Å) and 1 O at 1.42 Å", "C2": "3 H at 1.09 Å and 1 C at 1.49 Å", "C3, C4, C5, C9, C15 and C16": "1 H at 1.08 Å and 2 C at 1.36 to 1.43 Å (C–C–C 106 to 120°)", "C6 and C10": "1 O at 1.36 Å and 2 C at 1.36 to 1.47 Å", "C7": "2 O at 1.21 and 1.36 Å and 1 C at 1.49 Å", "C8": "1 O at 1.22 Å, 1 N at 1.37 Å and 1 C at 1.53 Å", "C11": "1 H at 1.09 Å, 2 C at 1.47 and 1.57 Å and 1 N at 1.48 Å", "C12": "1 H at 1.09 Å, 1 O at 1.42 Å and 2 C at 1.53 and 1.57 Å", "C13": "2 C at 1.39 and 1.40 Å and 1 N at 1.40 Å", "C14": "1 H at 1.08 Å, 1 C at 1.36 Å and 1 O at 1.36 Å (C–C–O 110°)", "H1, H2, H3, H4, H5, H6, H7, H8, H9, H10, H11, H12, H13, H14 and H15": "1 C at 1.08 to 1.10 Å", "O1 and O5": "1 C at 1.21 to 1.22 Å", "O2, O3 and O4": "2 C at 1.36 to 1.42 Å (107 to 117° apart)", "N": "3 C (1 at 1.37, 1 at 1.40 and 1 at 1.48 Å)"}, "lowest_mixture_of_other_formulas": [{"formula": "C", "share_of_atoms": 0.419}, {"formula": "H2O", "space_group": "R-3", "share_of_atoms": 0.324, "formation_energy_eV_per_atom": -1.067, "structure_is_from": "the Materials Project"}, {"formula": "NH3·H2O", "space_group": "Pbca", "share_of_atoms": 0.189, "formation_energy_eV_per_atom": -0.675}, {"formula": "CH4", "space_group": "I-43m", "share_of_atoms": 0.068, "formation_energy_eV_per_atom": -0.258, "structure_is_from": "the Materials Project"}], "energy_above_that_mixture_meV_per_atom": 259}, "measured": ["Measured at an unlisted temperature: a = 5.459 Å, b = 8.011 Å, c = 17.205 Å and β = 96.00° (Anand et al., Acta Crystallographica E, 2004; COD 2203859). The relaxed volume is 9.3% smaller. In the measured cell, the relaxed fractional coordinates put every atom but H within 0.25 Å of its measured place, and every H within 0.54 Å. A measured place of H is often rough, above all where it was found with X-rays, which hardly see H and put it too near the atom that it is bonded to."], "notes_on_the_results": {"notes": ["DFT reaches this structure both by itself and after a learned potential has taken the relaxation's first steps. No distortion of lower symmetry was looked for, except any that an order of spins or orbitals brings, so the crystal may be unstable against one.", "Its volume ends 9% smaller than in the measured structure from which it began. The calculation leaves out thermal and zero-point expansion.", "The strongest bonds, judged by their lengths, form separate C₁₆H₁₅O₅N groups, and the shortest contact between those is H–H at 2.21 Å. Between atoms other than H it is C–O at 3.12 Å.", "No moments survive from a start with parallel spins.", "The band gap is indirect, from the zone-boundary point k = (0, 0, 0.5) to the zone-boundary point k = (0.5, 0, −0.5). The least direct gap lies at the zone-boundary point k = (0, 0, 0.5). Here k is in the reciprocal axes of the conventional cell."]}, "run_times": {"relaxation_and_ground_state": ["The learned potential PET-MAD, first guess at the structure, which DFT may not use (74 atoms): 62 s on 4 vCPUs (AMD EPYC).", "r²SCAN+rVV10 single point, 2 runs (74 atoms, 12 k-points, spin-polarised): 21 to 30 s each on 16 vCPUs (Intel Xeon).", "r²SCAN+rVV10 relaxation, 4 runs (74 atoms): from 12 s (12 k-points, 2 steps) to 2.2 min (12 k-points, 14 steps) on 16 vCPUs, summing to 4.8 min.", "r²SCAN+rVV10 single point with band energies, 2 runs (74 atoms, 12 k-points): 27 s (bands at 25 k-points) and 35 s (bands at 42 k-points) on 16 vCPUs (Intel Xeon).", "Together these used 1.9 vCPU-hours."]}}